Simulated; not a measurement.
{"material": "LuCu5", "space_group": "F-43m (216)", "method": "Plane-wave PAW DFT in our DFT code, on a perfect, fully ordered crystal, which may really be disordered, or stable only at another pressure or temperature. The main method, r²SCAN, relaxed it at 0 K within its space group, and searched its primitive cell for a lower electronic or magnetic state. Its Fermi surface is in r²SCAN, PBEsol, LAK (the meta-GGA of Lebeda, Aschebrock and Kümmel), HSE06 and r²SCAN with spin–orbit coupling, all from that structure and any moments, with no further search. Spin–orbit coupling is left out unless it's named. The interpolated bands were cut into sheets at a row of energies, for a thermal mean at 295 K, and Chambers's formula was summed over the electrons' semiclassical orbits on them, without magnetic breakdown. Except in any section on phonons, the scattering isn't calculated. Every state is assumed to have either the same mean free path λ or the same relaxation time, whose size then cancels from the weak-field Hall coefficient. In r²SCAN, PBEsol, LAK, HSE06 and r²SCAN with spin–orbit coupling the sheets are the program's coarser ones, since the run with the usual ones failed. The Hall tensors for assumed scattering in r²SCAN, PBEsol, LAK, HSE06 and r²SCAN with spin–orbit coupling, at 295 K, and any bands' parts of them, come instead from further runs, in which our own code summed the weak-field limit of Chambers's formula over the sheets' triangles, with no orbits. Those sheets were cut at the usual accuracy, though in LAK and HSE06 without the program's optional refinement.", "definitions": "The Hall tensor R is that of E = (R B) × J, and is negative for electrons. Its mean is a third of its trace. The Hall density is 1/|eR|, from that mean, and counts the carriers only for a single round pocket. ρλ is the resistivity times an equal path, and its mean is that of the mean conductivity. The Hall mobility is the size of the mean R over the mean resistivity, so in an anisotropic metal it mixes directions. It's left out where the anisotropy is extreme, or puts it above the mobility for every choice of axes. The ballistic conductance is per area of the named plane. x lies along a, y in the plane of a and b, and z at right angles to both.", "tests": "Our tests, as shares of a Hall tensor's largest component (or of 0.5e-10 m³/C, if that is more), for assumed scattering: in the main method, finer meshes and sheets moved about 4,000 metals' tensors at 0 K by a median 0.3%, about one in 100 by over 10%, and the worst by 56%. Our own sum over the triangles stands in for the orbits where the usual sheets failed, where ρλ differs over tenfold between directions, or where the tensors at 0 and 295 K lie very far apart. In PBEsol, VASP with BoltzTraP2 repeated 131 cells of up to 8 atoms within a median 2.5% for equal paths and 5% for equal times, though a tenth were over about 20% off, and the worst 73%. The finer settings moved the mean transverse magnetoresistance at 100 T nm by a median 0.3% of itself and up to 20%, where it's over 0.001%. HSE06's k-mesh is twice as coarse as the others', and neither it nor the phonons' meshes were tested.", "lab_check": "Our Hall coefficients missed their lab check, which was fixed beforehand for equal paths. In 15 nonmagnetic compounds at room temperature, two of them silicides and none an aluminide, the main method's differed from the measured ones by a median 59%, with one sign wrong, and 5 of 14 elements' signs were wrong too. For equal times the compounds' differed by 57%, with no sign wrong. With the phonons' own scattering they differed by 39%, with no sign wrong, in the 14 that gave a value. Most of the measurements are of films or were read off figures, and three doubtful ones were left out. Other studies of three of our worst misses, which we looked for only afterwards, differ from those used by up to tenfold and lie nearer to ours, so these figures may overstate our errors up to twofold.", "doubts": ["Some of these results are doubtful; see the notes after them."], "with_the_phonons'_scattering": "Its phonons weren't calculated, so its stability is unchecked too.", "Hall_coefficient_at_295_K_for_assumed_scattering_1e-10_m3_C": {"r²SCAN": {"equal_mean_free_paths": 0.767, "equal_relaxation_times": 2.0}, "PBEsol": {"equal_mean_free_paths": 1.09, "equal_relaxation_times": 2.81}, "LAK": {"equal_mean_free_paths": 0.983, "equal_relaxation_times": 2.23}, "HSE06": {"equal_mean_free_paths": 0.781, "equal_relaxation_times": 1.89}, "r²SCAN with spin–orbit coupling": {"equal_mean_free_paths": 0.088, "equal_relaxation_times": 1.8}}, "its_mean_for_equal_paths": {"sign": "All 5 methods with a value have it positive, though they share that assumption.", "range_across_methods_1e-10_m3_C": 1.0, "as_percent_of_their_mean_size": 140.0}, "from_that_mean": {"r²SCAN": {"sign": "as of holes", "Hall_density_1e22_per_cm3": 8.14, "Hall_density_per_atom": 1.12, "Hall_mobility_for_each_nm_of_path_cm2_V_s": 0.577}, "PBEsol": {"sign": "as of holes", "Hall_density_1e22_per_cm3": 5.7, "Hall_density_per_atom": 0.781, "Hall_mobility_for_each_nm_of_path_cm2_V_s": 0.758}, "LAK": {"sign": "as of holes", "Hall_density_1e22_per_cm3": 6.35, "Hall_density_per_atom": 0.871, "Hall_mobility_for_each_nm_of_path_cm2_V_s": 0.74}, "HSE06": {"sign": "as of holes", "Hall_density_1e22_per_cm3": 7.99, "Hall_density_per_atom": 1.09, "Hall_mobility_for_each_nm_of_path_cm2_V_s": 0.645}, "r²SCAN with spin–orbit coupling": {"sign": "as of holes", "Hall_density_1e22_per_cm3": 71.0, "Hall_density_per_atom": 9.73, "Hall_mobility_for_each_nm_of_path_cm2_V_s": 0.0634}}, "by_band_in_r²SCAN_for_equal_paths": {"about": "The bands near the Fermi level, upwards in energy, but for those with next to no part. Two that a screw axis sticks together on a face of the zone count as one.", "bands": [{"percent_of_the_conductivity": 0.1, "part_of_the_mean_Hall_coefficient_1e-10_m3_C": 0.145}, {"percent_of_the_conductivity": 48.6, "part_of_the_mean_Hall_coefficient_1e-10_m3_C": 3.95}, {"percent_of_the_conductivity": 51.3, "part_of_the_mean_Hall_coefficient_1e-10_m3_C": -3.33}]}, "magnetoresistance": {"about": "The rise of the resistivity in a field, in % and to no finer than 0.001, for equal paths. It depends only on the field times the path. A mean is over fields and currents along x, y and z. These values have no lab check.", "transverse_mean": {"r²SCAN": {"100 T nm": 3.9, "1000 T nm": 71.0}, "PBEsol": {"100 T nm": 4.4, "1000 T nm": 79.0}, "LAK": {"100 T nm": 3.9, "1000 T nm": 71.0}, "HSE06": {"100 T nm": 3.5, "1000 T nm": 64.0}, "r²SCAN with spin–orbit coupling": {"100 T nm": 4.0, "1000 T nm": 73.0}}, "longitudinal_mean": {"r²SCAN": {"100 T nm": 2.0, "1000 T nm": 31.0}, "PBEsol": {"100 T nm": 2.4, "1000 T nm": 36.0}, "LAK": {"100 T nm": 2.0, "1000 T nm": 31.0}, "HSE06": {"100 T nm": 1.6, "1000 T nm": 29.0}, "r²SCAN with spin–orbit coupling": {"100 T nm": 1.6, "1000 T nm": 28.0}}}, "Fermi_surface": {"r²SCAN": {"rho_lambda_1e-16_ohm_m2": 13.3, "mean_speed_1e5_m_s": 4.41, "ballistic_conductance_1e15_S_m2": {"(001)": 0.543, "(110)": 0.574, "(111)": 0.562}}, "PBEsol": {"rho_lambda_1e-16_ohm_m2": 14.4, "mean_speed_1e5_m_s": 4.13, "ballistic_conductance_1e15_S_m2": {"(001)": 0.501, "(110)": 0.526, "(111)": 0.518}}, "LAK": {"rho_lambda_1e-16_ohm_m2": 13.3, "mean_speed_1e5_m_s": 4.45, "ballistic_conductance_1e15_S_m2": {"(001)": 0.542, "(110)": 0.574, "(111)": 0.563}}, "HSE06": {"rho_lambda_1e-16_ohm_m2": 12.1, "mean_speed_1e5_m_s": 5.7, "ballistic_conductance_1e15_S_m2": {"(001)": 0.596, "(110)": 0.633, "(111)": 0.61}}, "r²SCAN with spin–orbit coupling": {"rho_lambda_1e-16_ohm_m2": 13.9, "mean_speed_1e5_m_s": 4.21, "ballistic_conductance_1e15_S_m2": {"(001)": 0.52, "(110)": 0.55, "(111)": 0.537}}}, "at_0_K": {"Hall_coefficient_1e-10_m3_C": {"r²SCAN": {"equal_mean_free_paths": 0.643, "equal_relaxation_times": 2.49}}, "largest_change_of_a_component_with_finer_meshes_and_sheets_in_r²SCAN": {"equal_mean_free_paths": {"1e-10_m3_C": 0.005, "percent_of_the_largest_component": 0.8}, "equal_relaxation_times": {"1e-10_m3_C": 0.013, "percent_of_the_largest_component": 0.5}}}, "copper_calculated_likewise": {"Hall_coefficient_at_295_K_1e-10_m3_C": {"with_the_phonons'_scattering": {"r²SCAN": -0.399, "PBEsol": -0.389, "RPBE": -0.477}, "equal_mean_free_paths": {"r²SCAN": -0.357, "PBEsol": -0.358, "LAK": -0.35, "HSE06": -0.375}, "equal_relaxation_times": {"r²SCAN": -0.452, "PBEsol": -0.453, "LAK": -0.444, "HSE06": -0.472}}, "transverse_magnetoresistance_at_100_T_nm_percent": {"r²SCAN": 0.027, "PBEsol": 0.027, "LAK": 0.027, "HSE06": 0.028}}, "structure_in_r²SCAN": {"conventional_cell": {"lengths_A": [6.9029, 6.9029, 6.9029], "angles_deg": [90.0, 90.0, 90.0]}, "primitive_vectors_A": [[0.0, 3.4515, 3.4515], [3.4515, 0.0, 3.4515], [3.4515, 3.4515, 0.0]], "fractional_sites": [["Lu", 0.0, 0.0, 0.0], ["Cu", 0.25, 0.25, 0.25], ["Cu", 0.624, 0.624, 0.624], ["Cu", 0.624, 0.624, 0.1281], ["Cu", 0.624, 0.1281, 0.624], ["Cu", 0.1281, 0.624, 0.624]]}, "notes_on_the_results": {"doubts": ["In HSE06 the program warned of a possible lower state, with a gap or unpaired spins, though true metals can get that warning too. None was searched for.", "In r²SCAN its bands' parts of the mean Hall coefficient for equal paths nearly cancel, so unequal scattering could change even its sign.", "In r²SCAN with spin–orbit coupling the Hall tensor's terms change sharply with energy, which our row of energies may not resolve, so at 295 K it may be 10% off or more."]}, "run_times": ["r²SCAN relaxation of the crystal, with a search for lower electronic states, in our DFT code (6 atoms): 49 s on 32 vCPUs (Intel Xeon).", "r²SCAN Fermi sheets at 295 K, with their orbits in a magnetic field, in our DFT code, in which at least one calculation stopped for want of memory: 45 s on 16 vCPUs (AMD EPYC 9755).", "r²SCAN Fermi sheets at 295 K, with their orbits in a magnetic field, in our DFT code (6 atoms): 93 s on 16 vCPUs (AMD EPYC).", "r²SCAN Fermi sheets at 0 K, with their orbits in a magnetic field, in our DFT code, 2 runs (6 atoms): 16 to 89 s each on 16 vCPUs (AMD EPYC 9R45, Intel Xeon).", "PBEsol Fermi sheets at 295 K, with their orbits in a magnetic field, in our DFT code, in which at least one calculation stopped for want of memory: 78 s on 16 vCPUs (Intel Xeon).", "PBEsol Fermi sheets at 295 K, with their orbits in a magnetic field, in our DFT code (6 atoms): 123 s on 16 vCPUs (Intel Xeon).", "LAK Fermi sheets at 295 K, with their orbits in a magnetic field, in our DFT code, in which at least one calculation stopped for want of memory: 77 s on 16 vCPUs (Intel Xeon).", "LAK Fermi sheets at 295 K, with their orbits in a magnetic field, in our DFT code (6 atoms): 113 s on 16 vCPUs (Intel Xeon).", "HSE06 Fermi sheets at 295 K, with their orbits in a magnetic field, in our DFT code, in which at least one calculation stopped for want of memory: 77 s on 16 vCPUs (AMD EPYC 9755).", "HSE06 Fermi sheets at 295 K, with their orbits in a magnetic field, in our DFT code (6 atoms): 98 s on 16 vCPUs (AMD EPYC).", "r²SCAN with spin–orbit coupling Fermi sheets at 295 K, with their orbits in a magnetic field, in our DFT code, in which at least one calculation stopped for want of memory: 124 s on 16 vCPUs (AMD EPYC).", "r²SCAN with spin–orbit coupling Fermi sheets at 295 K, with their orbits in a magnetic field, in our DFT code (6 atoms): 94 s on 16 vCPUs (Intel Xeon).", "r²SCAN Fermi sheets at 295 K, for the sum over their triangles, in our DFT code, in which at least one calculation stopped for want of memory, 2 runs: 38 to 43 s each on 16 vCPUs (AMD EPYC, Intel Xeon).", "r²SCAN Fermi sheets at 295 K, for the sum over their triangles, in our DFT code, 2 runs (6 atoms): 31 to 334 s each on 32 vCPUs (AMD EPYC, Intel Xeon).", "PBEsol Fermi sheets at 295 K, for the sum over their triangles, in our DFT code, in which at least one calculation stopped for want of memory, 2 runs: 36 to 46 s each on 16 vCPUs (AMD EPYC).", "PBEsol Fermi sheets at 295 K, for the sum over their triangles, in our DFT code, 2 runs (6 atoms): 46 to 196 s each on 32 vCPUs (AMD EPYC).", "LAK Fermi sheets at 295 K, for the sum over their triangles, in our DFT code, in which at least one calculation stopped for want of memory: 38 s on 16 vCPUs (AMD EPYC).", "LAK Fermi sheets at 295 K, for the sum over their triangles, in our DFT code (6 atoms): 37 s on 32 vCPUs (AMD EPYC).", "HSE06 Fermi sheets at 295 K, for the sum over their triangles, in our DFT code, in which at least one calculation stopped for want of memory: 61 s on 16 vCPUs (AMD EPYC).", "HSE06 Fermi sheets at 295 K, for the sum over their triangles, in our DFT code (6 atoms): 86 s on 32 vCPUs (Intel Xeon).", "r²SCAN with spin–orbit coupling Fermi sheets at 295 K, for the sum over their triangles, in our DFT code, in which at least one calculation stopped for want of memory, 2 runs: 125 to 150 s each on 16 vCPUs (AMD EPYC).", "r²SCAN with spin–orbit coupling Fermi sheets at 295 K, for the sum over their triangles, in our DFT code, in which at least one calculation stopped for want of memory, 2 runs: 89 to 113 s each on 32 vCPUs (AMD EPYC, Intel Xeon).", "r²SCAN with spin–orbit coupling Fermi sheets at 295 K, for the sum over their triangles, in our DFT code, 2 runs (6 atoms): 147 to 685 s each on 32 vCPUs (AMD EPYC)."]}